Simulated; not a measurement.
{"formula": "Mg3WN3", "space_group": "Cmcm", "property": "Seebeck coefficient against doping and temperature", "of": {"carriers": "electrons"}, "method": {"name": "Boltzmann equation at a constant relaxation time, on r²SCAN's bands with spin–orbit coupling", "program": "The DFT code and BoltzTraP2 26.3.1", "known_error": "In our tests on six undoped semimetals at 300 K, it had the wrong sign in four, and missed the measured coefficients by 9 to 177 μV/K. In later tests with the DFT code on ScAs and WSi₂, whose bands overlap by over 1 eV, it had the right signs, and missed their small coefficients by up to 7 μV/K. Our only test on a doped crystal whose bands overlap by over 0.1 eV in r²SCAN was Cu₃SbSe₄, which is really a semiconductor, and there it missed measured coefficients by up to 340 μV/K."}, "notes": ["BoltzTraP2 interpolated the bands from 658 k-points that symmetry leaves distinct, and misses further points near the edges by about 9 meV.", "Each mass is that of one parabolic band with as many electrons and the same conductivity or Seebeck coefficient. Those are of the electrons alone, and count the undoped crystal's own among them. The Seebeck mass is null where no such band was found.", "While one sign of carrier conducts, the coefficient depends on how the relaxation time changes with energy, and not on its length. The second set of values has scattering in proportion to the density of states, which in doped crystals missed measurements by more, nearly always falling short, and sometimes had the wrong sign. Among undoped semimetals it had the measured sign in CoSi, NbP, NbAs, TaAs and ScAs, but on r²SCAN's bands not in Fe₂VAl.", "Doping only moves the Fermi level in the static crystal's bands, which is crude at 10²¹ per cm³. Phonon drag and polarons are left out, and whether the crystal can be so doped or so heated isn't calculated."], "caution": "Some of these results are doubtful; see the notes after them.", "structure": {"cell": {"a": 8.422, "b": 8.61, "c": 4.433}, "sites": [["Mg", "4c", 0, 0.1101, 0.25], ["Mg", "8g", 0.2496, 0.3731, 0.25], ["W", "4c", 0, 0.6295, 0.25], ["N", "4c", 0, 0.8576, 0.25], ["N", "8g", 0.2314, 0.6203, 0.25]], "relaxed_in": "r²SCAN", "starting_structure": "a guess, made by putting other elements into a known structure and scaling its cell"}, "values": {"net_doping_per_cm3": [1e+18, 1e+19, 1e+20, 1e+21], "seebeck_coefficient_microvolt_per_K": {"300 K": [2, 2, -2, 4], "600 K": [-3, -3, -4, 5], "900 K": [-5, -5, -6, 4]}, "seebeck_coefficient_with_scattering_by_density_of_states_microvolt_per_K": {"300 K": [-2, -2, -3, 16], "600 K": [-7, -7, -7, 27], "900 K": [-10, -10, -9, 31]}, "seebeck_coefficient_by_axis_microvolt_per_K": {"a": {"300 K": [20, 20, 22, -10], "600 K": [28, 29, 33, -80], "900 K": [27, 28, 30, -118]}, "b": {"300 K": [6, 6, 10, -24], "600 K": [6, 7, 10, -66], "900 K": [8, 8, 7, -87]}, "c": {"300 K": [2, 1, -3, 4], "600 K": [-3, -3, -5, 7], "900 K": [-6, -6, -6, 7]}}, "conductivity_over_relaxation_time_1e18_per_ohm_m_s": {"300 K": [110, 110, 110, 130], "600 K": [110, 110, 110, 120], "900 K": [110, 110, 110, 120]}, "conductivity_over_relaxation_time_by_axis_1e18_per_ohm_m_s": {"a": {"300 K": [4.8, 4.8, 4.4, 1.8], "600 K": [4.7, 4.7, 4.4, 2.7], "900 K": [4.5, 4.5, 4.3, 3.9]}, "b": {"300 K": [5.7, 5.7, 5.5, 4.4], "600 K": [5.5, 5.5, 5.4, 5.4], "900 K": [5.4, 5.4, 5.3, 6.4]}, "c": {"300 K": [310, 310, 310, 370], "600 K": [320, 320, 320, 360], "900 K": [320, 320, 320, 350]}}, "undoped_seebeck_coefficient_microvolt_per_K": {"300 K": 2, "600 K": -3, "900 K": -5}, "undoped_seebeck_coefficient_with_scattering_by_density_of_states_microvolt_per_K": {"300 K": -2, "600 K": -7, "900 K": -10}, "undoped_seebeck_coefficient_by_axis_microvolt_per_K": {"a": {"300 K": 20, "600 K": 28, "900 K": 27}, "b": {"300 K": 6, "600 K": 6, "900 K": 8}, "c": {"300 K": 2, "600 K": -3, "900 K": -6}}, "undoped_conductivity_over_relaxation_time_1e18_per_ohm_m_s": {"300 K": 110, "600 K": 110, "900 K": 110}, "undoped_conductivity_over_relaxation_time_by_axis_1e18_per_ohm_m_s": {"a": {"300 K": 4.8, "600 K": 4.7, "900 K": 4.5}, "b": {"300 K": 5.8, "600 K": 5.5, "900 K": 5.4}, "c": {"300 K": 310, "600 K": 320, "900 K": 320}}, "undoped_carriers_of_each_sign_per_cm3": {"300 K": 1.4e+20, "600 K": 1.7e+20, "900 K": 2.2e+20}, "fermi_level_above_the_conduction_band_bottom_eV": {"300 K": [0.14, 0.15, 0.18, 0.47], "600 K": [0.15, 0.15, 0.18, 0.46], "900 K": [0.15, 0.15, 0.18, 0.44]}, "conductivity_mass_in_electron_masses": {"300 K": [0.065, 0.066, 0.077, 0.22], "600 K": [0.08, 0.08, 0.089, 0.23], "900 K": [0.1, 0.1, 0.11, 0.25]}, "seebeck_mass_in_electron_masses": {"300 K": [0.36, 0.36, 0.39, null], "600 K": [0.42, 0.42, 0.41, null], "900 K": [0.41, 0.41, 0.4, 0.062]}, "highest_power_factor_over_relaxation_time_1e10_W_per_m_K2_s": {"300 K": 0.78, "600 K": 0.82, "900 K": 0.58}, "doping_at_that_power_factor_per_cm3": {"300 K": 5e+20, "600 K": 5e+20, "900 K": 4e+20}, "seebeck_coefficient_at_that_power_factor_microvolt_per_K": {"300 K": -8, "600 K": -8, "900 K": -7}, "overlap_of_these_bands_eV": 0.33}, "ground_state": {"method": "r²SCAN", "program": "dft", "energy_above_hull_meV_per_atom": 189, "magnetic_order": "none"}, "notes_on_the_results": {"notes": ["The undoped crystal's own electrons and holes change the coefficient by 10 μV/K or more up to 10²⁰ per cm³ at 300 K, up to 10²⁰ at 600 K and up to 10²¹ at 900 K, and the second set's often at heavier doping and lower temperature too. Those values, of which some even have their sign reversed, hang on the overlap, and on giving electrons and holes the same relaxation time. r²SCAN can close a real gap.", "The bands have an overlap of 0.33 eV, against an overlap of 0.36 eV without spin–orbit coupling. A narrow gap or an overlap can change much with the method, and these results with it.", "Within 0.3 eV of their bottom, the conduction bands have minima at the zone-boundary point k = (0, 0, 0.5) (one valley). Here k is in the reciprocal axes of the conventional cell. Valleys with a barrier of under 15 meV between them count as one.", "If the real crystal has a gap, even HSE06 may leave it too narrow or closed, since the structure was relaxed without one, which can move the bonds that set it.", "The undoped values hang on the overlap, and the coefficient above all on the assumption that electrons and holes have the same relaxation time. At 300 K the two sets disagree even in its sign, so the bands alone don't settle it.", "The values without an axis are for grains of all orientations side by side. It can conduct under 5% as well along a and along b as it does at best, so the coefficient there is of little use, and a few carriers of the other sign can set it.", "The highest power factor is sought among the dopings of 10¹⁷ to 10²¹ per cm³ that give the coefficient the carriers' own sign, and leave the Fermi level within 0.5 eV of the overlap. At 300, 600 and 900 K its coefficient is under 100 μV/K in size, so the carriers' own conduction of heat would leave a poor thermoelectric.", "The remaining notes are on the crystal's structure and ground state.", "The crystal's relaxation moved far from the starting structure.", "The ground state's bands, in r²SCAN, touch or overlap only slightly, and that functional can close a real gap."]}, "run_times": {"this_property": ["r²SCAN+SOC single point with band energies, 4 runs (14 atoms, 300 k-points): from 20 s (bands at 47 k-points) to 41 s (bands at 253 k-points) on 16 vCPUs (AMD EPYC), summing to 2.2 min.", "BoltzTraP2, band interpolation and Boltzmann transport (14 atoms, 8 bands, 658 irreducible k-points): 20 s on 4 vCPUs (AMD EPYC).", "BoltzTraP2, band interpolation and search for valleys (14 atoms, 8 bands, 658 irreducible k-points): 19 s on 4 vCPUs (AMD EPYC).", "Together these used 38 vCPU-minutes."]}}